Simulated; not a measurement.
{"formula": "Mn8O21", "space_group": "P-1", "property": "electric field gradients and quadrupole couplings", "method": {"name": "r²SCAN+U (U = 1.7 eV on Mn)", "program": "dft", "known_error": "In our tests on 74 crystals, none a known magnet or with a U, 83 quadrupole couplings lay typically 10% from the measured ones, but small ones can be far off, and in four salts with nearly degenerate d orbitals Fe's Mössbauer splittings were mostly 1.6 to 3 times too large."}, "notes": ["The gradients are for atoms at rest. Vzz is the tensor's principal value of largest size. A coupling is the size of eQVzz/h, for the isotope's tabulated quadrupole moment Q (Stone, IAEA, INDC(NDS)-0833, 2021). A site's number counts its element's sites in the structure's order.", "The gradients are those of the magnetic state, whose order, uneven filling of the orbitals or slight distortion can give a site a gradient or an asymmetry that the structure's symmetry forbids. Where it makes a site's atoms differ, the largest is given. An NQR line leaves out the hyperfine field of that order, which would split it.", "The remaining notes are on the crystal's structure and ground state.", "In our tests on oxides, the gap in r²SCAN with a U missed measured ones by 0.5 eV on average, and was about as often too wide as too narrow.", "r²SCAN+U can choose the wrong magnetic order, or give one to a crystal that really has none."], "caution": "Some of these results are doubtful; see the notes after them.", "values": {"sites": {"Mn1": {"Vzz_1e21_V_per_m2": 2.4, "asymmetry": 0.51, "Vzz_axis": "at 14° to its shortest bond (to O)", "isotope": "55Mn", "quadrupole_coupling_size_MHz": 19.2, "highest_NQR_line_MHz": 5.5}, "Mn2": {"Vzz_1e21_V_per_m2": -6.1, "asymmetry": 0.23, "Vzz_axis": "at 72° to its shortest bond (to O)", "isotope": "55Mn", "quadrupole_coupling_size_MHz": 48.7, "highest_NQR_line_MHz": 14.5}, "Mn3": {"Vzz_1e21_V_per_m2": -6.09, "asymmetry": 0.25, "Vzz_axis": "at 58° to its shortest bond (to O)", "isotope": "55Mn", "quadrupole_coupling_size_MHz": 48.6, "highest_NQR_line_MHz": 14.4}, "Mn4": {"Vzz_1e21_V_per_m2": 1.62, "asymmetry": 0.72, "Vzz_axis": "at 89° to its shortest bond (to O)", "isotope": "55Mn", "quadrupole_coupling_size_MHz": 12.9, "highest_NQR_line_MHz": 3.58}, "O1": {"Vzz_1e21_V_per_m2": 9.29, "asymmetry": 0.18, "isotope": "17O", "quadrupole_coupling_size_MHz": 5.75, "highest_NQR_line_MHz": 1.71}, "O2": {"Vzz_1e21_V_per_m2": 9.4, "asymmetry": 0.65, "isotope": "17O", "quadrupole_coupling_size_MHz": 5.82, "highest_NQR_line_MHz": 1.63}, "O3": {"Vzz_1e21_V_per_m2": 7.72, "asymmetry": 0.94, "isotope": "17O", "quadrupole_coupling_size_MHz": 4.78, "highest_NQR_line_MHz": 1.28}, "O4": {"Vzz_1e21_V_per_m2": -6.26, "asymmetry": 0.4, "isotope": "17O", "quadrupole_coupling_size_MHz": 3.88, "highest_NQR_line_MHz": 1.13}, "O5": {"Vzz_1e21_V_per_m2": 3.84, "asymmetry": 0.37, "isotope": "17O", "quadrupole_coupling_size_MHz": 2.38, "highest_NQR_line_MHz": 0.695}, "O6": {"Vzz_1e21_V_per_m2": -6.92, "asymmetry": 0.23, "isotope": "17O", "quadrupole_coupling_size_MHz": 4.28, "highest_NQR_line_MHz": 1.27}, "O7": {"Vzz_1e21_V_per_m2": -7.88, "asymmetry": 0.47, "isotope": "17O", "quadrupole_coupling_size_MHz": 4.88, "highest_NQR_line_MHz": 1.41}, "O8": {"Vzz_1e21_V_per_m2": 8.26, "asymmetry": 0.12, "isotope": "17O", "quadrupole_coupling_size_MHz": 5.12, "highest_NQR_line_MHz": 1.53}, "O9": {"Vzz_1e21_V_per_m2": -8.77, "asymmetry": 0.63, "isotope": "17O", "quadrupole_coupling_size_MHz": 5.43, "highest_NQR_line_MHz": 1.53}, "O10": {"Vzz_1e21_V_per_m2": 8.79, "asymmetry": 0.95, "isotope": "17O", "quadrupole_coupling_size_MHz": 5.44, "highest_NQR_line_MHz": 1.45}, "O11": {"Vzz_1e21_V_per_m2": -8.3, "asymmetry": 0.65, "isotope": "17O", "quadrupole_coupling_size_MHz": 5.14, "highest_NQR_line_MHz": 1.44}}}, "structure": {"cell": {"a": 5.181, "b": 6.41, "c": 12.038, "alpha": 74.06, "beta": 86.98, "gamma": 79.98}, "sites": [["Mn", "2i", 0.2105, 0.6357, 0.7416], ["Mn", "2i", 0.1859, 0.7708, 0.3849], ["Mn", "2i", 0.226, 0.8005, 0.9623], ["Mn", "2i", 0.3176, 0.2186, 0.4393], ["O", "1a", 0, 0, 0], ["O", "2i", -0.0113, 0.2654, 0.377], ["O", "2i", 0.0748, 0.7807, 0.8403], ["O", "2i", 0.1267, 0.1628, 0.5921], ["O", "2i", 0.2418, 0.3808, 0.7921], ["O", "2i", 0.2588, 0.8215, 0.2551], ["O", "2i", 0.2465, 0.5765, 0.0574], ["O", "2i", 0.2894, 0.5051, 0.4498], ["O", "2i", 0.3693, 0.8987, 0.4565], ["O", "2i", 0.5024, 0.7317, 0.6981], ["O", "2i", 0.4918, 0.8815, 0.9231]], "relaxed_in": "r²SCAN+U (U = 1.7 eV on Mn)", "starting_structure": "a guess, made by putting other elements into another crystal's structure, and relaxing or resizing it with learned potentials"}, "ground_state": {"method": "r²SCAN+U", "program": "dft", "energy_above_hull_meV_per_atom": 421, "magnetic_order": "antiferromagnetic"}, "notes_on_the_results": {"notes": ["By Löwdin's projections, Mn1's d orbitals hold 5.08 electrons, and dxy + dx²−y² − (dxz + dyz)/2 − dz² is +0.12, with z along the axis of Vzz; Mn2's d orbitals hold 5.11 electrons, and dxy + dx²−y² − (dxz + dyz)/2 − dz² is −0.13, with z along the axis of Vzz; Mn3's d orbitals hold 5.13 electrons, and dxy + dx²−y² − (dxz + dyz)/2 − dz² is −0.13, with z along the axis of Vzz. These counts move charge from anions to cations, so they compare only between sites with like neighbours, and to about 0.03 electron. A positive imbalance makes Vzz more positive, but uneven p orbitals, which aren't counted, often outweigh it.", "Where the asymmetry is near 1, Vzz's sign and axis say little.", "The remaining notes are on the crystal's structure and ground state.", "The crystal's relaxation moved far from the starting structure.", "The electrons with a U may settle in several states, and this is the lowest that a search found in this cell."]}, "run_times": {"this_property": ["r²SCAN+U single point with electric field gradients (58 atoms, 63 k-points, spin-polarised): 2.9 min on 16 vCPUs (AMD EPYC).", "r²SCAN+U single point (58 atoms, 63 k-points, spin-polarised): 4.5 min on 16 vCPUs (Intel Xeon).", "Together these used 2.0 vCPU-hours."]}}